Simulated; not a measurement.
{"formula": "ScTi2InC", "space_group": "P4/mmm", "property": "plasma frequency and Fermi velocity", "method": {"name": "r²SCAN", "program": "The DFT code and BoltzTraP2 26.3.1", "known_error": "In our tests on 28 metals, its plasma frequencies missed the measured ones by 13% in the median and were mostly too high, most of all in the magnets Fe and FeSn, at 1.7 and 2.6 times the measured."}, "notes": ["BoltzTraP2 interpolated the bands from 126 irreducible k-points. The sums over the Fermi surface are at 300 K, without spin–orbit coupling. The plasma frequency is Drude's, unscreened. All electrons are taken to have one mean free path λ, which isn't calculated. Correlations that make electrons heavier are left out.", "These are the figures of the magnetic order that is given, and can change much with that order."], "caution": "The crystal's structure or ground state is in some doubt; see the notes after the results.", "values": {"plasma_frequency_eV": 2.81, "rms_fermi_velocity_1e5_m_per_s": 3.17, "resistivity_times_mean_free_path_1e-16_ohm_m2": 20.3, "lowest_plasma_frequency_eV": 2.35, "highest_plasma_frequency_eV": 3.01, "resistivity_times_mean_free_path_along_best_axis_1e-16_ohm_m2": 17.1, "resistivity_times_mean_free_path_along_worst_axis_1e-16_ohm_m2": 32.9}, "structure": {"cell": {"a": 4.263, "c": 4.479}, "sites": [["Sc", "1a", 0, 0, 0], ["Ti", "2e", 0, 0.5, 0.5], ["In", "1c", 0.5, 0.5, 0], ["C", "1b", 0, 0, 0.5]], "relaxed_in": "r²SCAN", "starting_structure": "a calculated one from the Alexandria database"}, "ground_state": {"method": "r²SCAN", "program": "dft", "energy_above_hull_meV_per_atom": 32, "magnetic_order": "antiferromagnetic"}, "notes_on_the_results": {"notes": ["The plasma frequency is 3.01 eV in the ab plane and 2.35 along c, with a root mean square of 2.81. On their own k-mesh, these sums have 0.49 states per eV and atom at the Fermi level.", "The resistivity times λ is 17.1 × 10⁻¹⁶ Ω m² in the ab plane and 32.9 along c, with a harmonic mean of 20.3.", "The remaining notes are on the crystal's structure and ground state.", "Only some starts reach its moments, and DFT often gives such a metal moments that the real one lacks, so this one's may not be real."]}, "run_times": {"this_property": ["r²SCAN single point with band energies, 3 runs (10 atoms, 512 k-points, spin-polarised): from 14 s (bands at 56 k-points) to 29 s (bands at 320 k-points) on 16 vCPUs (AMD EPYC), summing to 60 s.", "BoltzTraP2, band interpolation and Boltzmann transport, 2 runs (10 atoms, 10 bands): 6 s (56 irreducible k-points) and 7 s (126 irreducible k-points) on 4 vCPUs (AMD EPYC).", "Together these used 17 vCPU-minutes."]}}